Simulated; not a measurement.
{"material": "amorphous Zr₀.₈Si₀.₂O₁.₇₁N₀.₁₉ on GaN", "family": "amorphous insulators on GaN and silicon carbide", "design": {"channel": "GaN", "host": "Zr", "guest": "Si", "share": 0.2, "nitrogen": 0.1}, "what": "one periodic stack of amorphous Zr₀.₈Si₀.₂O₁.₇₁N₀.₁₉ and GaN(0001), with two interfaces", "formula": "Ga120Zr30H18N128O73Si8", "method": "Quenched from the melt with the learned potential PET-MAD, and partly relaxed in r²SCAN with the channel's inner planes held. The barriers use this stack's line-up, HSE06 edges for the channel, and dielectric-dependent PBE0 edges for the vibrating glass. The channel is two mirrored halves, whose backs are capped with hydrogen and face each other across a gap.", "check_against_measurements": {"summary": "Barriers for holes were compared with 18 photoemission values from three groups, mostly of simple oxides on GaN. A change of insulator within one group's values was 0.63 eV off, against 1.03 eV for predicting no change, but among the metal oxides alone it was hardly better than predicting no change. Barriers for electrons failed the same check (1.6 eV off, no better than no change), and oxynitrides, the interface's own dipole and the other properties are unchecked.", "properties": {"barrier for holes": {"bar": "missed, with an error in a change of 0.63 eV, where 0.5 was allowed and predicting no change gives 1.03", "least_change_taken_as_resolved": "0.65 eV"}}, "failed": {"barrier for electrons": "an error in a change of 1.63 eV, against a bar of 0.50 and 1.60 for predicting no change"}}, "caveats": ["The hybrid's gaps of these glasses can miss those of real films by about 2 eV either way. Silica's is 9.9 eV against a measured 8.9 (Afanas'ev and Stesmans, 2000), and MgO's barriers on GaN are 2.3 eV for holes and 0.1 for electrons, against a measured 1.2 and 2.8 (Supardan and colleagues, 2019)."], "caution": "Some of these results are doubtful; see the notes after them.", "against_photoemission": "This very pair wasn't compared. In the check's ZrO₂ on GaN, the insulator's conduction edge over the channel's valence edge is 0.32 eV below one group's measured value, and the barrier for holes is 0.75 eV above one group's measured value. Nitrogen moves the valence edge, and this design may miss by another amount.", "quench_ps": 13.8, "barriers_ev": {"electrons": 1.409, "holes": 0.625}, "r2scan_gap_at_one_k_point_ev": 2.024, "largest_force_left_ev_angstrom": 0.517, "structure_from_learned_potential": {"lattice_angstrom": [[9.567, 5.524, 0.0], [-9.567, 5.524, 0.0], [0.0, 0.0, 44.782]], "sites_fractional": [["Ga", 0.9998, 0.4972, 0.6259], ["Ga", 0.1709, 0.8282, 0.625], ["Ga", 0.9983, 0.9953, 0.6252], ["Ga", 0.1659, 0.3296, 0.6284], ["Ga", 0.3303, 0.6579, 0.6274], ["Ga", 0.3337, 0.1627, 0.6283], ["Ga", 0.4992, 0.4928, 0.6271], ["Ga", 0.6626, 0.8317, 0.627], ["Ga", 0.5004, 0.0005, 0.6243], ["Ga", 0.666, 0.3308, 0.6264], ["Ga", 0.8419, 0.6682, 0.6285], ["Ga", 0.8331, 0.1649, 0.625], ["N", 0.167, 0.6592, 0.6116], ["N", 0.3338, 1.0, 0.6118], ["N", 0.1666, 0.1635, 0.6133], ["N", 0.3332, 0.4939, 0.6126], ["N", 0.4955, 0.8277, 0.6127], ["N", 0.4975, 0.3281, 0.6122], ["N", 0.6695, 0.666, 0.615], ["N", 0.8301, 0.9944, 0.6125], ["N", 0.6669, 0.1652, 0.6108], ["N", 0.8345, 0.5007, 0.6126], ["N", 0.0048, 0.8324, 0.6117], ["N", 0.0024, 0.3315, 0.6121], ["Ga", 0.1669, 0.6653, 0.5683], ["Ga", 0.3334, 0.0008, 0.5683], ["Ga", 0.1675, 0.1669, 0.5692], ["Ga", 0.333, 0.4988, 0.569], ["Ga", 0.499, 0.832, 0.5686], ["Ga", 0.4994, 0.3323, 0.5688], ["Ga", 0.6674, 0.6664, 0.5696], ["Ga", 0.8327, 0.9991, 0.5684], ["Ga", 0.6668, 0.167, 0.5679], ["Ga", 0.8336, 0.5005, 0.5688], ["Ga", 0.0005, 0.8329, 0.5684], ["Ga", 0.001, 0.3334, 0.5686], ["N", 0.0, 0.5, 0.5543], ["N", 0.1667, 0.8333, 0.5543], ["N", 0.0, 0.0, 0.5543], ["N", 0.1667, 0.3333, 0.5543], ["N", 0.3333, 0.6667, 0.5543], ["N", 0.3333, 0.1667, 0.5543], ["N", 0.5, 0.5, 0.5543], ["N", 0.6667, 0.8333, 0.5543], ["N", 0.5, 0.0, 0.5543], ["N", 0.6667, 0.3333, 0.5543], ["N", 0.8333, 0.6667, 0.5543], ["N", 0.8333, 0.1667, 0.5543], ["Ga", 0.0, 0.5, 0.5105], ["Ga", 0.1667, 0.8333, 0.5105], ["Ga", 0.0, 0.0, 0.5105], ["Ga", 0.1667, 0.3333, 0.5105], ["Ga", 0.3333, 0.6667, 0.5105], ["Ga", 0.3333, 0.1667, 0.5105], ["Ga", 0.5, 0.5, 0.5105], ["Ga", 0.6667, 0.8333, 0.5105], ["Ga", 0.5, 0.0, 0.5105], ["Ga", 0.6667, 0.3333, 0.5105], ["Ga", 0.8333, 0.6667, 0.5105], ["Ga", 0.8333, 0.1667, 0.5105], ["N", 0.1667, 0.6667, 0.4963], ["N", 0.3333, 1.0, 0.4963], ["N", 0.1667, 0.1667, 0.4963], ["N", 0.3333, 0.5, 0.4963], ["N", 0.5, 0.8333, 0.4963], ["N", 0.5, 0.3333, 0.4963], ["N", 0.6667, 0.6667, 0.4963], ["N", 0.8333, 1.0, 0.4963], ["N", 0.6667, 0.1667, 0.4963], ["N", 0.8333, 0.5, 0.4963], ["N", 0.0, 0.8333, 0.4963], ["N", 1.0, 0.3333, 0.4963], ["Ga", 0.1667, 0.6667, 0.4526], ["Ga", 0.3333, 1.0, 0.4526], ["Ga", 0.1667, 0.1667, 0.4526], ["Ga", 0.3333, 0.5, 0.4526], ["Ga", 0.5, 0.8333, 0.4526], ["Ga", 0.5, 0.3333, 0.4526], ["Ga", 0.6667, 0.6667, 0.4526], ["Ga", 0.8333, 1.0, 0.4526], ["Ga", 0.6667, 0.1667, 0.4526], ["Ga", 0.8333, 0.5, 0.4526], ["Ga", 0.0, 0.8333, 0.4526], ["Ga", 1.0, 0.3333, 0.4526], ["N", 0.0, 0.5, 0.4383], ["N", 0.1667, 0.8333, 0.4383], ["N", 0.0, 0.0, 0.4383], ["N", 0.1667, 0.3333, 0.4383], ["N", 0.3333, 0.6667, 0.4383], ["N", 0.3333, 0.1667, 0.4383], ["N", 0.5, 0.5, 0.4383], ["N", 0.6667, 0.8333, 0.4383], ["N", 0.5, 0.0, 0.4383], ["N", 0.6667, 0.3333, 0.4383], ["N", 0.8333, 0.6667, 0.4383], ["N", 0.8333, 0.1667, 0.4383], ["Ga", 0.0, 0.5, 0.3946], ["Ga", 0.1667, 0.8333, 0.3946], ["Ga", 0.0, 0.0, 0.3946], ["Ga", 0.1667, 0.3333, 0.3946], ["Ga", 0.3333, 0.6667, 0.3946], ["Ga", 0.3333, 0.1667, 0.3946], ["Ga", 0.5, 0.5, 0.3946], ["Ga", 0.6667, 0.8333, 0.3946], ["Ga", 0.5, 0.0, 0.3946], ["Ga", 0.6667, 0.3333, 0.3946], ["Ga", 0.8333, 0.6667, 0.3946], ["Ga", 0.8333, 0.1667, 0.3946], ["N", 0.1667, 0.6667, 0.3803], ["N", 0.3333, 1.0, 0.3803], ["N", 0.1667, 0.1667, 0.3803], ["N", 0.3333, 0.5, 0.3803], ["N", 0.5, 0.8333, 0.3803], ["N", 0.5, 0.3333, 0.3803], ["N", 0.6667, 0.6667, 0.3803], ["N", 0.8333, 1.0, 0.3803], ["N", 0.6667, 0.1667, 0.3803], ["N", 0.8333, 0.5, 0.3803], ["N", 0.0, 0.8333, 0.3803], ["N", 1.0, 0.3333, 0.3803], ["H", 0.3333, 1.0, 0.3575], ["H", 0.1667, 0.1667, 0.3575], ["H", 0.3333, 0.5, 0.3575], ["H", 0.5, 0.8333, 0.3575], ["H", 0.6667, 0.6667, 0.3575], ["H", 0.6667, 0.1667, 0.3575], ["H", 0.8333, 0.5, 0.3575], ["H", 0.0, 0.8333, 0.3575], ["H", 1.0, 0.3333, 0.3575], ["Ga", 0.0036, 0.5003, 0.0026], ["Ga", 0.1671, 0.834, 0.0013], ["Ga", 0.0002, 0.9938, 0.9992], ["Ga", 0.1655, 0.3292, 0.0011], ["Ga", 0.3382, 0.673, 0.0011], ["Ga", 0.3358, 0.1701, 0.9987], ["Ga", 0.4979, 0.5, 0.0008], ["Ga", 0.6694, 0.8384, 0.9989], ["Ga", 0.5107, 0.0053, 0.9999], ["Ga", 0.6704, 0.3374, 0.9997], ["Ga", 0.8346, 0.6642, 0.004], ["Ga", 0.8435, 0.1685, 0.9978], ["N", 0.1705, 0.6699, 0.015], ["N", 0.3384, 0.0023, 0.0126], ["N", 0.1658, 0.1611, 0.0143], ["N", 0.3315, 0.5013, 0.0143], ["N", 0.5058, 0.8384, 0.0152], ["N", 0.5027, 0.3365, 0.0148], ["N", 0.6655, 0.6682, 0.0133], ["N", 0.8368, 0.9998, 0.0135], ["N", 0.6772, 0.1727, 0.0136], ["N", 0.8358, 0.4982, 0.0158], ["N", 0.002, 0.8321, 0.0161], ["N", 0.0024, 0.3316, 0.0149], ["Ga", 0.1674, 0.6674, 0.0584], ["Ga", 0.3346, 0.0009, 0.0573], ["Ga", 0.1666, 0.1652, 0.0578], ["Ga", 0.3327, 0.5, 0.0581], ["Ga", 0.5013, 0.8346, 0.0582], ["Ga", 0.5004, 0.3336, 0.058], ["Ga", 0.6656, 0.6673, 0.0579], ["Ga", 0.834, 0.0003, 0.0573], ["Ga", 0.6689, 0.168, 0.0574], ["Ga", 0.8331, 0.4988, 0.0588], ["Ga", 0.0009, 0.8342, 0.0589], ["Ga", 0.9997, 0.3319, 0.0583], ["N", 0.0, 0.5, 0.0723], ["N", 0.1667, 0.8333, 0.0723], ["N", 0.0, 0.0, 0.0723], ["N", 0.1667, 0.3333, 0.0723], ["N", 0.3333, 0.6667, 0.0723], ["N", 0.3333, 0.1667, 0.0723], ["N", 0.5, 0.5, 0.0723], ["N", 0.6667, 0.8333, 0.0723], ["N", 0.5, 0.0, 0.0723], ["N", 0.6667, 0.3333, 0.0723], ["N", 0.8333, 0.6667, 0.0723], ["N", 0.8333, 0.1667, 0.0723], ["Ga", 0.0, 0.5, 0.116], ["Ga", 0.1667, 0.8333, 0.116], ["Ga", 0.0, 0.0, 0.116], ["Ga", 0.1667, 0.3333, 0.116], ["Ga", 0.3333, 0.6667, 0.116], ["Ga", 0.3333, 0.1667, 0.116], ["Ga", 0.5, 0.5, 0.116], ["Ga", 0.6667, 0.8333, 0.116], ["Ga", 0.5, 0.0, 0.116], ["Ga", 0.6667, 0.3333, 0.116], ["Ga", 0.8333, 0.6667, 0.116], ["Ga", 0.8333, 0.1667, 0.116], ["N", 0.1667, 0.6667, 0.1303], ["N", 0.3333, 1.0, 0.1303], ["N", 0.1667, 0.1667, 0.1303], ["N", 0.3333, 0.5, 0.1303], ["N", 0.5, 0.8333, 0.1303], ["N", 0.5, 0.3333, 0.1303], ["N", 0.6667, 0.6667, 0.1303], ["N", 0.8333, 1.0, 0.1303], ["N", 0.6667, 0.1667, 0.1303], ["N", 0.8333, 0.5, 0.1303], ["N", 0.0, 0.8333, 0.1303], ["N", 1.0, 0.3333, 0.1303], ["Ga", 0.1667, 0.6667, 0.174], ["Ga", 0.3333, 1.0, 0.174], ["Ga", 0.1667, 0.1667, 0.174], ["Ga", 0.3333, 0.5, 0.174], ["Ga", 0.5, 0.8333, 0.174], ["Ga", 0.5, 0.3333, 0.174], ["Ga", 0.6667, 0.6667, 0.174], ["Ga", 0.8333, 1.0, 0.174], ["Ga", 0.6667, 0.1667, 0.174], ["Ga", 0.8333, 0.5, 0.174], ["Ga", 0.0, 0.8333, 0.174], ["Ga", 1.0, 0.3333, 0.174], ["N", 0.0, 0.5, 0.1883], ["N", 0.1667, 0.8333, 0.1883], ["N", 0.0, 0.0, 0.1883], ["N", 0.1667, 0.3333, 0.1883], ["N", 0.3333, 0.6667, 0.1883], ["N", 0.3333, 0.1667, 0.1883], ["N", 0.5, 0.5, 0.1883], ["N", 0.6667, 0.8333, 0.1883], ["N", 0.5, 0.0, 0.1883], ["N", 0.6667, 0.3333, 0.1883], ["N", 0.8333, 0.6667, 0.1883], ["N", 0.8333, 0.1667, 0.1883], ["Ga", 0.0, 0.5, 0.232], ["Ga", 0.1667, 0.8333, 0.232], ["Ga", 0.0, 0.0, 0.232], ["Ga", 0.1667, 0.3333, 0.232], ["Ga", 0.3333, 0.6667, 0.232], ["Ga", 0.3333, 0.1667, 0.232], ["Ga", 0.5, 0.5, 0.232], ["Ga", 0.6667, 0.8333, 0.232], ["Ga", 0.5, 0.0, 0.232], ["Ga", 0.6667, 0.3333, 0.232], ["Ga", 0.8333, 0.6667, 0.232], ["Ga", 0.8333, 0.1667, 0.232], ["N", 0.1667, 0.6667, 0.2463], ["N", 0.3333, 1.0, 0.2463], ["N", 0.1667, 0.1667, 0.2463], ["N", 0.3333, 0.5, 0.2463], ["N", 0.5, 0.8333, 0.2463], ["N", 0.5, 0.3333, 0.2463], ["N", 0.6667, 0.6667, 0.2463], ["N", 0.8333, 1.0, 0.2463], ["N", 0.6667, 0.1667, 0.2463], ["N", 0.8333, 0.5, 0.2463], ["N", 0.0, 0.8333, 0.2463], ["N", 1.0, 0.3333, 0.2463], ["H", 0.3333, 1.0, 0.2691], ["H", 0.1667, 0.1667, 0.2691], ["H", 0.3333, 0.5, 0.2691], ["H", 0.5, 0.8333, 0.2691], ["H", 0.6667, 0.6667, 0.2691], ["H", 0.6667, 0.1667, 0.2691], ["H", 0.8333, 0.5, 0.2691], ["H", 0.0, 0.8333, 0.2691], ["H", 1.0, 0.3333, 0.2691], ["O", 0.0452, 0.902, 0.8029], ["O", 0.5493, 0.0414, 0.9591], ["O", 0.4339, 0.8296, 0.7072], ["Zr", 0.973, 0.3229, 0.7686], ["Si", 0.0231, 0.4827, 0.9281], ["Zr", 0.0579, 0.1992, 0.9169], ["O", 0.1042, 0.2736, 0.8669], ["O", 0.0832, 0.5391, 0.7734], ["Zr", 0.3559, 0.4043, 0.7569], ["O", 0.9206, 0.6505, 0.7607], ["O", 0.0345, 0.3553, 0.8159], ["O", 0.6654, 0.6446, 0.9171], ["Zr", 0.6222, 0.1545, 0.7528], ["Si", 0.4588, 0.2238, 0.8075], ["N", 0.0225, 0.6404, 0.8263], ["O", 0.0028, 0.3882, 0.7225], ["O", 0.5805, 0.5088, 0.7211], ["Zr", 0.8588, 0.8772, 0.8139], ["O", 0.5497, 0.5363, 0.7767], ["N", 0.3586, 0.2097, 0.9575], ["O", 0.3531, 0.6696, 0.9059], ["O", 0.0935, 0.047, 0.903], ["O", 0.2126, 0.8119, 0.6637], ["N", 0.7366, 0.6445, 0.8227], ["Zr", 0.5395, 0.8879, 0.8553], ["O", 0.1127, 0.9282, 0.7056], ["O", 0.1481, 0.5522, 0.8626], ["Si", 0.3331, 0.3406, 0.9462], ["Si", 0.5731, 0.9354, 0.6872], ["Zr", 0.1602, 0.5523, 0.699], ["O", 0.4993, 0.4817, 0.6686], ["O", 0.841, 0.8106, 0.7144], ["O", 0.1572, 0.3062, 0.6699], ["Zr", 0.7419, 0.5142, 0.926], ["O", 0.2996, 0.3503, 0.9111], ["O", 0.0945, 0.4012, 0.914], ["Zr", 0.2813, 0.486, 0.8782], ["Zr", 0.663, 0.2869, 0.8697], ["Zr", 0.1551, 0.1601, 0.6948], ["N", 0.1835, 0.7176, 0.7273], ["O", 0.6661, 0.3564, 0.9589], ["O", 0.8769, 0.1561, 0.9566], ["Zr", 0.3908, 0.7635, 0.7533], ["O", 0.7954, 0.8511, 0.7706], ["Si", 0.9586, 0.8464, 0.6883], ["O", 0.9384, 0.0964, 0.821], ["O", 0.8082, 0.3488, 0.7837], ["O", 0.5115, 0.9497, 0.7662], ["O", 0.0253, 0.4924, 0.9631], ["O", 0.9401, 0.7384, 0.9133], ["N", 0.6701, 0.3337, 0.6677], ["O", 0.9827, 0.9411, 0.9589], ["O", 0.7051, 0.3189, 0.7238], ["Zr", 0.2974, 0.9255, 0.6984], ["O", 0.1683, 0.0832, 0.8458], ["O", 0.1379, 0.8202, 0.9588], ["O", 0.3433, 0.7925, 0.8368], ["Zr", 0.5236, 0.6971, 0.9291], ["O", 0.1613, 0.3115, 0.7741], ["O", 0.8049, 0.1281, 0.7617], ["O", 0.997, 0.1042, 0.7239], ["O", 0.3845, 0.067, 0.8204], ["Zr", 0.5196, 0.6151, 0.8186], ["Zr", 0.9962, 0.6101, 0.8722], ["O", 0.3217, 0.2726, 0.724], ["Zr", 0.1876, 0.5896, 0.8172], ["Zr", 0.1973, 0.8893, 0.8222], ["Zr", 0.7249, 0.6579, 0.7494], ["Zr", 0.5284, 0.3071, 0.6985], ["O", 0.1098, 0.6417, 0.9137], ["O", 0.3681, 0.7204, 0.961], ["O", 0.3252, 0.6133, 0.6688], ["O", 0.5961, 0.7534, 0.7333], ["O", 0.1206, 0.849, 0.8672], ["Zr", 0.8962, 0.2184, 0.8507], ["Zr", 0.8209, 0.4954, 0.8134], ["O", 0.6502, 0.1607, 0.9067], ["O", 0.4571, 0.4976, 0.9584], ["O", 0.8557, 0.6613, 0.9633], ["O", 0.9048, 0.8863, 0.8623], ["Zr", 0.4935, 0.6243, 0.6956], ["O", 0.9889, 0.9839, 0.6674], ["O", 0.6835, 0.0427, 0.7117], ["O", 0.6123, 0.874, 0.9], ["O", 0.3498, 0.2825, 0.8017], ["O", 0.8267, 0.168, 0.6653], ["O", 0.5264, 0.2358, 0.7754], ["O", 0.6217, 0.8307, 0.6708], ["O", 0.3665, 0.978, 0.9126], ["Zr", 0.4946, 0.1682, 0.9331], ["O", 0.899, 0.7081, 0.6683], ["O", 0.6562, 0.8529, 0.9574], ["O", 0.3742, 0.637, 0.788], ["O", 0.3298, 0.1515, 0.6712], ["O", 0.2131, 0.7882, 0.7823], ["Si", 0.9843, 0.8033, 0.9463], ["O", 0.5865, 0.3255, 0.8308], ["Zr", 0.8038, 0.974, 0.7351], ["Zr", 0.827, 0.3154, 0.6888], ["Si", 0.0822, 0.6785, 0.7594], ["O", 0.5038, 0.0015, 0.6659], ["O", 0.7737, 0.5451, 0.8765], ["Zr", 0.159, 0.2449, 0.8216], ["O", 0.5685, 0.339, 0.905], ["O", 0.0013, 0.4876, 0.6684], ["O", 0.8748, 0.4416, 0.9126], ["O", 0.8729, 0.1291, 0.8965], ["O", 0.1781, 0.303, 0.9602], ["O", 0.3247, 0.5397, 0.7264], ["O", 0.6718, 0.1026, 0.8511], ["Si", 0.073, 0.9694, 0.8714], ["Zr", 0.2871, 0.7935, 0.9297], ["N", 0.5005, 0.6029, 0.8672], ["Zr", 0.7107, 0.0439, 0.929], ["Zr", 0.7154, 0.6937, 0.8702], ["O", 0.294, 0.4632, 0.8314], ["N", 0.8547, 0.3865, 0.8522], ["O", 0.4566, 0.1052, 0.7193], ["N", 0.6462, 0.8282, 0.8308]]}, "structure_after_r2scan": {"lattice_angstrom": [[9.567, 5.524, 0.0], [-9.567, 5.524, 0.0], [0.0, 0.0, 44.782]], "sites_fractional": [["Ga", 0.9986, 0.4979, 0.6261], ["Ga", 0.1696, 0.829, 0.6252], ["Ga", 0.9973, 0.997, 0.6253], ["Ga", 0.1648, 0.3303, 0.6281], ["Ga", 0.3286, 0.6578, 0.6273], ["Ga", 0.332, 0.1643, 0.6283], ["Ga", 0.4973, 0.493, 0.6269], ["Ga", 0.6606, 0.8318, 0.6268], ["Ga", 0.4991, 0.0011, 0.6241], ["Ga", 0.6653, 0.3323, 0.6265], ["Ga", 0.8403, 0.6699, 0.6287], ["Ga", 0.8322, 0.1672, 0.6255], ["N", 0.166, 0.6604, 0.6116], ["N", 0.3324, 0.0008, 0.6118], ["N", 0.1653, 0.1641, 0.6129], ["N", 0.332, 0.4945, 0.6123], ["N", 0.4941, 0.8281, 0.6124], ["N", 0.4966, 0.3289, 0.612], ["N", 0.6681, 0.6666, 0.6148], ["N", 0.8286, 0.996, 0.6127], ["N", 0.666, 0.1665, 0.6108], ["N", 0.8342, 0.5027, 0.6126], ["N", 0.0036, 0.8336, 0.6119], ["N", 0.0014, 0.3328, 0.612], ["Ga", 0.1668, 0.6654, 0.5684], ["Ga", 0.3331, 0.001, 0.5685], ["Ga", 0.1674, 0.1671, 0.5692], ["Ga", 0.3328, 0.4989, 0.569], ["Ga", 0.4987, 0.8321, 0.5686], ["Ga", 0.4992, 0.3323, 0.5688], ["Ga", 0.6672, 0.6665, 0.5697], ["Ga", 0.8324, 0.9996, 0.5687], ["Ga", 0.6669, 0.1673, 0.5681], ["Ga", 0.8336, 0.5008, 0.5691], ["Ga", 0.0004, 0.833, 0.5686], ["Ga", 0.001, 0.3337, 0.5688], ["N", 0.0, 0.5, 0.5543], ["N", 0.1667, 0.8333, 0.5543], ["N", 0.0, 0.0, 0.5543], ["N", 0.1667, 0.3333, 0.5543], ["N", 0.3333, 0.6667, 0.5543], ["N", 0.3333, 0.1667, 0.5543], ["N", 0.5, 0.5, 0.5543], ["N", 0.6667, 0.8333, 0.5543], ["N", 0.5, 0.0, 0.5543], ["N", 0.6667, 0.3333, 0.5543], ["N", 0.8333, 0.6667, 0.5543], ["N", 0.8333, 0.1667, 0.5543], ["Ga", 0.0, 0.5, 0.5105], ["Ga", 0.1667, 0.8333, 0.5105], ["Ga", 0.0, 0.0, 0.5105], ["Ga", 0.1667, 0.3333, 0.5105], ["Ga", 0.3333, 0.6667, 0.5105], ["Ga", 0.3333, 0.1667, 0.5105], ["Ga", 0.5, 0.5, 0.5105], ["Ga", 0.6667, 0.8333, 0.5105], ["Ga", 0.5, 0.0, 0.5105], ["Ga", 0.6667, 0.3333, 0.5105], ["Ga", 0.8333, 0.6667, 0.5105], ["Ga", 0.8333, 0.1667, 0.5105], ["N", 0.1667, 0.6667, 0.4963], ["N", 0.3333, 1.0, 0.4963], ["N", 0.1667, 0.1667, 0.4963], ["N", 0.3333, 0.5, 0.4963], ["N", 0.5, 0.8333, 0.4963], ["N", 0.5, 0.3333, 0.4963], ["N", 0.6667, 0.6667, 0.4963], ["N", 0.8333, 1.0, 0.4963], ["N", 0.6667, 0.1667, 0.4963], ["N", 0.8333, 0.5, 0.4963], ["N", 0.0, 0.8333, 0.4963], ["N", 1.0, 0.3333, 0.4963], ["Ga", 0.1667, 0.6667, 0.4526], ["Ga", 0.3333, 1.0, 0.4526], ["Ga", 0.1667, 0.1667, 0.4526], ["Ga", 0.3333, 0.5, 0.4526], ["Ga", 0.5, 0.8333, 0.4526], ["Ga", 0.5, 0.3333, 0.4526], ["Ga", 0.6667, 0.6667, 0.4526], ["Ga", 0.8333, 1.0, 0.4526], ["Ga", 0.6667, 0.1667, 0.4526], ["Ga", 0.8333, 0.5, 0.4526], ["Ga", 0.0, 0.8333, 0.4526], ["Ga", 1.0, 0.3333, 0.4526], ["N", 0.0, 0.5, 0.4383], ["N", 0.1667, 0.8333, 0.4383], ["N", 0.0, 0.0, 0.4383], ["N", 0.1667, 0.3333, 0.4383], ["N", 0.3333, 0.6667, 0.4383], ["N", 0.3333, 0.1667, 0.4383], ["N", 0.5, 0.5, 0.4383], ["N", 0.6667, 0.8333, 0.4383], ["N", 0.5, 0.0, 0.4383], ["N", 0.6667, 0.3333, 0.4383], ["N", 0.8333, 0.6667, 0.4383], ["N", 0.8333, 0.1667, 0.4383], ["Ga", 0.0, 0.5, 0.3946], ["Ga", 0.1667, 0.8333, 0.3946], ["Ga", 0.0, 0.0, 0.3946], ["Ga", 0.1667, 0.3333, 0.3946], ["Ga", 0.3333, 0.6667, 0.3946], ["Ga", 0.3333, 0.1667, 0.3946], ["Ga", 0.5, 0.5, 0.3946], ["Ga", 0.6667, 0.8333, 0.3946], ["Ga", 0.5, 0.0, 0.3946], ["Ga", 0.6667, 0.3333, 0.3946], ["Ga", 0.8333, 0.6667, 0.3946], ["Ga", 0.8333, 0.1667, 0.3946], ["N", 0.1667, 0.6667, 0.3803], ["N", 0.3333, 1.0, 0.3803], ["N", 0.1667, 0.1667, 0.3803], ["N", 0.3333, 0.5, 0.3803], ["N", 0.5, 0.8333, 0.3803], ["N", 0.5, 0.3333, 0.3803], ["N", 0.6667, 0.6667, 0.3803], ["N", 0.8333, 1.0, 0.3803], ["N", 0.6667, 0.1667, 0.3803], ["N", 0.8333, 0.5, 0.3803], ["N", 0.0, 0.8333, 0.3803], ["N", 1.0, 0.3333, 0.3803], ["H", 0.3333, 1.0, 0.3575], ["H", 0.1667, 0.1667, 0.3575], ["H", 0.3333, 0.5, 0.3575], ["H", 0.5, 0.8333, 0.3575], ["H", 0.6667, 0.6667, 0.3575], ["H", 0.6667, 0.1667, 0.3575], ["H", 0.8333, 0.5, 0.3575], ["H", 0.0, 0.8333, 0.3575], ["H", 1.0, 0.3333, 0.3575], ["Ga", 0.0022, 0.5009, 0.0025], ["Ga", 0.1634, 0.8339, 0.0025], ["Ga", 0.9968, 0.9934, 0.9995], ["Ga", 0.1629, 0.329, 0.0014], ["Ga", 0.3348, 0.6684, 0.9988], ["Ga", 0.3336, 0.1712, 0.9988], ["Ga", 0.4957, 0.5001, 0.0001], ["Ga", 0.6652, 0.8367, 0.9978], ["Ga", 0.5027, 0.0019, 0.9999], ["Ga", 0.6691, 0.3384, 0.9985], ["Ga", 0.8322, 0.6631, 0.0025], ["Ga", 0.84, 0.1671, 0.997], ["N", 0.1703, 0.6699, 0.0148], ["N", 0.3347, 0.0032, 0.0135], ["N", 0.1629, 0.161, 0.0145], ["N", 0.3295, 0.4997, 0.0143], ["N", 0.5009, 0.8354, 0.0142], ["N", 0.503, 0.3378, 0.0144], ["N", 0.6639, 0.668, 0.0126], ["N", 0.8323, 0.9987, 0.0132], ["N", 0.6722, 0.1703, 0.0121], ["N", 0.8336, 0.4979, 0.0153], ["N", 0.9972, 0.8306, 0.0163], ["N", 0.9987, 0.3303, 0.0147], ["Ga", 0.168, 0.6673, 0.0582], ["Ga", 0.3342, 0.0013, 0.0576], ["Ga", 0.1662, 0.1652, 0.0578], ["Ga", 0.3327, 0.5003, 0.0579], ["Ga", 0.5003, 0.8336, 0.0577], ["Ga", 0.5008, 0.3341, 0.0577], ["Ga", 0.6657, 0.6673, 0.0575], ["Ga", 0.8331, 0.0, 0.0571], ["Ga", 0.6684, 0.1677, 0.0568], ["Ga", 0.8327, 0.499, 0.0584], ["Ga", 0.9998, 0.8336, 0.059], ["Ga", 0.9993, 0.3318, 0.0581], ["N", 0.0, 0.5, 0.0723], ["N", 0.1667, 0.8333, 0.0723], ["N", 0.0, 0.0, 0.0723], ["N", 0.1667, 0.3333, 0.0723], ["N", 0.3333, 0.6667, 0.0723], ["N", 0.3333, 0.1667, 0.0723], ["N", 0.5, 0.5, 0.0723], ["N", 0.6667, 0.8333, 0.0723], ["N", 0.5, 0.0, 0.0723], ["N", 0.6667, 0.3333, 0.0723], ["N", 0.8333, 0.6667, 0.0723], ["N", 0.8333, 0.1667, 0.0723], ["Ga", 0.0, 0.5, 0.116], ["Ga", 0.1667, 0.8333, 0.116], ["Ga", 0.0, 0.0, 0.116], ["Ga", 0.1667, 0.3333, 0.116], ["Ga", 0.3333, 0.6667, 0.116], ["Ga", 0.3333, 0.1667, 0.116], ["Ga", 0.5, 0.5, 0.116], ["Ga", 0.6667, 0.8333, 0.116], ["Ga", 0.5, 0.0, 0.116], ["Ga", 0.6667, 0.3333, 0.116], ["Ga", 0.8333, 0.6667, 0.116], ["Ga", 0.8333, 0.1667, 0.116], ["N", 0.1667, 0.6667, 0.1303], ["N", 0.3333, 1.0, 0.1303], ["N", 0.1667, 0.1667, 0.1303], ["N", 0.3333, 0.5, 0.1303], ["N", 0.5, 0.8333, 0.1303], ["N", 0.5, 0.3333, 0.1303], ["N", 0.6667, 0.6667, 0.1303], ["N", 0.8333, 1.0, 0.1303], ["N", 0.6667, 0.1667, 0.1303], ["N", 0.8333, 0.5, 0.1303], ["N", 0.0, 0.8333, 0.1303], ["N", 1.0, 0.3333, 0.1303], ["Ga", 0.1667, 0.6667, 0.174], ["Ga", 0.3333, 1.0, 0.174], ["Ga", 0.1667, 0.1667, 0.174], ["Ga", 0.3333, 0.5, 0.174], ["Ga", 0.5, 0.8333, 0.174], ["Ga", 0.5, 0.3333, 0.174], ["Ga", 0.6667, 0.6667, 0.174], ["Ga", 0.8333, 1.0, 0.174], ["Ga", 0.6667, 0.1667, 0.174], ["Ga", 0.8333, 0.5, 0.174], ["Ga", 0.0, 0.8333, 0.174], ["Ga", 1.0, 0.3333, 0.174], ["N", 0.0, 0.5, 0.1883], ["N", 0.1667, 0.8333, 0.1883], ["N", 0.0, 0.0, 0.1883], ["N", 0.1667, 0.3333, 0.1883], ["N", 0.3333, 0.6667, 0.1883], ["N", 0.3333, 0.1667, 0.1883], ["N", 0.5, 0.5, 0.1883], ["N", 0.6667, 0.8333, 0.1883], ["N", 0.5, 0.0, 0.1883], ["N", 0.6667, 0.3333, 0.1883], ["N", 0.8333, 0.6667, 0.1883], ["N", 0.8333, 0.1667, 0.1883], ["Ga", 0.0, 0.5, 0.232], ["Ga", 0.1667, 0.8333, 0.232], ["Ga", 0.0, 0.0, 0.232], ["Ga", 0.1667, 0.3333, 0.232], ["Ga", 0.3333, 0.6667, 0.232], ["Ga", 0.3333, 0.1667, 0.232], ["Ga", 0.5, 0.5, 0.232], ["Ga", 0.6667, 0.8333, 0.232], ["Ga", 0.5, 0.0, 0.232], ["Ga", 0.6667, 0.3333, 0.232], ["Ga", 0.8333, 0.6667, 0.232], ["Ga", 0.8333, 0.1667, 0.232], ["N", 0.1667, 0.6667, 0.2463], ["N", 0.3333, 1.0, 0.2463], ["N", 0.1667, 0.1667, 0.2463], ["N", 0.3333, 0.5, 0.2463], ["N", 0.5, 0.8333, 0.2463], ["N", 0.5, 0.3333, 0.2463], ["N", 0.6667, 0.6667, 0.2463], ["N", 0.8333, 1.0, 0.2463], ["N", 0.6667, 0.1667, 0.2463], ["N", 0.8333, 0.5, 0.2463], ["N", 0.0, 0.8333, 0.2463], ["N", 1.0, 0.3333, 0.2463], ["H", 0.3333, 1.0, 0.2691], ["H", 0.1667, 0.1667, 0.2691], ["H", 0.3333, 0.5, 0.2691], ["H", 0.5, 0.8333, 0.2691], ["H", 0.6667, 0.6667, 0.2691], ["H", 0.6667, 0.1667, 0.2691], ["H", 0.8333, 0.5, 0.2691], ["H", 0.0, 0.8333, 0.2691], ["H", 1.0, 0.3333, 0.2691], ["O", 0.0363, 0.913, 0.805], ["O", 0.5042, 0.0128, 0.9579], ["O", 0.4256, 0.8264, 0.7059], ["Zr", 0.9542, 0.3484, 0.7716], ["Si", 0.0477, 0.5129, 0.9287], ["Zr", 0.0488, 0.2101, 0.9185], ["O", 0.088, 0.275, 0.8674], ["O", 0.0845, 0.5634, 0.7749], ["Zr", 0.3371, 0.4055, 0.7587], ["O", 0.9227, 0.6757, 0.7561], ["O", 0.022, 0.3662, 0.8185], ["O", 0.6588, 0.6307, 0.9168], ["Zr", 0.597, 0.1424, 0.7507], ["Si", 0.4466, 0.2327, 0.8082], ["N", 0.021, 0.6528, 0.8303], ["O", 0.9955, 0.406, 0.7237], ["O", 0.5901, 0.5225, 0.7189], ["Zr", 0.8455, 0.8804, 0.8142], ["O", 0.5401, 0.5365, 0.7761], ["N", 0.3577, 0.216, 0.958], ["O", 0.4178, 0.7912, 0.9041], ["O", 0.0832, 0.0617, 0.9037], ["O", 0.204, 0.8116, 0.6643], ["N", 0.7278, 0.6521, 0.824], ["Zr", 0.5139, 0.8565, 0.8595], ["O", 0.1041, 0.9303, 0.7056], ["O", 0.151, 0.5662, 0.8655], ["Si", 0.3277, 0.3427, 0.9465], ["Si", 0.5655, 0.9316, 0.6867], ["Zr", 0.1552, 0.5611, 0.6995], ["O", 0.4913, 0.4802, 0.6681], ["O", 0.8295, 0.824, 0.7138], ["O", 0.1531, 0.3051, 0.6692], ["Zr", 0.7447, 0.5094, 0.9221], ["O", 0.2968, 0.3518, 0.9113], ["O", 0.1121, 0.4227, 0.9153], ["Zr", 0.2616, 0.4743, 0.8774], ["Zr", 0.5983, 0.2191, 0.863], ["Zr", 0.1542, 0.1653, 0.6951], ["N", 0.1849, 0.7271, 0.728], ["O", 0.6694, 0.3551, 0.9569], ["O", 0.865, 0.1517, 0.9554], ["Zr", 0.3943, 0.7546, 0.7526], ["O", 0.7894, 0.8592, 0.7707], ["Si", 0.949, 0.853, 0.6887], ["O", 0.9214, 0.0998, 0.8206], ["O", 0.8125, 0.3925, 0.7886], ["O", 0.5079, 0.943, 0.7652], ["O", 0.0223, 0.4926, 0.9631], ["O", 0.955, 0.761, 0.913], ["N", 0.6682, 0.3399, 0.6677], ["O", 0.9736, 0.9412, 0.9596], ["O", 0.6922, 0.3183, 0.7241], ["Zr", 0.2862, 0.9202, 0.6997], ["O", 0.1639, 0.1008, 0.8459], ["O", 0.1379, 0.8314, 0.9607], ["O", 0.3325, 0.7987, 0.8363], ["Zr", 0.5134, 0.6911, 0.9265], ["O", 0.1428, 0.3221, 0.775], ["O", 0.7962, 0.1517, 0.7602], ["O", 0.9941, 0.1125, 0.7237], ["O", 0.3934, 0.0903, 0.8281], ["Zr", 0.5144, 0.6074, 0.8191], ["Zr", 0.0182, 0.6593, 0.877], ["O", 0.3186, 0.2851, 0.7243], ["Zr", 0.177, 0.5997, 0.8195], ["Zr", 0.1936, 0.9038, 0.8223], ["Zr", 0.7223, 0.6641, 0.7492], ["Zr", 0.5256, 0.3168, 0.698], ["O", 0.1439, 0.6724, 0.9165], ["O", 0.3562, 0.6957, 0.958], ["O", 0.3185, 0.6114, 0.6682], ["O", 0.5803, 0.7501, 0.7342], ["O", 0.1293, 0.8774, 0.8683], ["Zr", 0.8753, 0.214, 0.8519], ["Zr", 0.8024, 0.5029, 0.8238], ["O", 0.6129, 0.1184, 0.905], ["O", 0.4526, 0.4992, 0.9581], ["O", 0.8567, 0.6598, 0.9617], ["O", 0.9047, 0.8989, 0.862], ["Zr", 0.4876, 0.624, 0.6953], ["O", 0.9858, 0.9903, 0.667], ["O", 0.6765, 0.0391, 0.7108], ["O", 0.6718, 0.868, 0.8981], ["O", 0.3272, 0.2722, 0.7984], ["O", 0.8263, 0.1791, 0.6655], ["O", 0.5128, 0.2189, 0.7776], ["O", 0.6137, 0.8266, 0.67], ["O", 0.3382, 0.0081, 0.9131], ["Zr", 0.493, 0.1787, 0.9325], ["O", 0.8893, 0.714, 0.6687], ["O", 0.6461, 0.8466, 0.956], ["O", 0.3653, 0.631, 0.7887], ["O", 0.327, 0.16, 0.6706], ["O", 0.2014, 0.8153, 0.7825], ["Si", 0.9847, 0.8089, 0.9472], ["O", 0.5655, 0.349, 0.8306], ["Zr", 0.8041, 0.9901, 0.7366], ["Zr", 0.8237, 0.322, 0.69], ["Si", 0.0813, 0.6995, 0.7594], ["O", 0.5014, 0.0018, 0.6652], ["O", 0.8021, 0.5834, 0.8745], ["Zr", 0.1405, 0.2486, 0.8206], ["O", 0.5798, 0.3333, 0.9009], ["O", 0.9971, 0.4908, 0.6682], ["O", 0.9065, 0.4786, 0.9107], ["O", 0.8662, 0.1453, 0.8973], ["O", 0.1718, 0.304, 0.9604], ["O", 0.3166, 0.5428, 0.7258], ["O", 0.6495, 0.0684, 0.8507], ["Si", 0.0708, 0.9895, 0.8718], ["Zr", 0.3134, 0.8426, 0.9336], ["N", 0.4802, 0.6209, 0.8745], ["Zr", 0.7046, 0.0291, 0.9264], ["Zr", 0.7136, 0.718, 0.8731], ["O", 0.2922, 0.4565, 0.8327], ["N", 0.7954, 0.3458, 0.854], ["O", 0.4436, 0.1043, 0.7184], ["N", 0.6285, 0.8133, 0.8317]]}, "definitions": "The barrier for holes is the channel's valence edge less the insulator's, and that for electrons is the insulator's conduction edge less the channel's. By our own rule, the glass's valence edge passes over one filled level for every 20 anions, which in oxides usually puts it 0.2 to 0.7 eV under the highest, and with nitrogen can put it further. Its conduction edge passes over up to as many empty levels that are spread over fewer than ten atoms.", "notes_on_the_results": {"known_limit": "Against 12 measured cases on GaN and SiC, ten of this method's conduction edges were within about 0.8 eV, as often high as low. MgO's was about 3 eV too low, and that of an oxide of Al and Ti 1.5 eV too high. So a change in the barrier for electrons between insulators was no better than predicting none. "}, "run_times": ["r²SCAN and HSE06 on the channel's crystal (4 atoms): 11 s on 16 vCPUs (Intel Xeon).", "melt, quench and vibrations of the glass with PET-MAD, 6 runs (102 atoms): 1,343 to 1,429 s each on 4 vCPUs (AMD EPYC).", "r²SCAN relaxation of the glass in the DFT code, 6 runs (102 atoms): 193 to 798 s each on 16 vCPUs (AMD EPYC, Intel Xeon).", "levels of the glass in the DFT code, once with HSE06 and twice with dielectric-dependent PBE0, 6 runs (102 atoms): 221 to 523 s each on 16 vCPUs (AMD EPYC, Intel Xeon).", "melt and quench of the insulator on the channel with PET-MAD, 10 runs (287 atoms): 958 to 1,944 s each on 16 vCPUs (AMD EPYC).", "r²SCAN relaxation of the stack in the DFT code, 10 runs (377 atoms): 375 to 683 s each on 16 vCPUs (AMD EPYC)."]}